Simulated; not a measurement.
{"property": "core-level binding energies and their shifts (XPS)", "surface": "bare α-Al₂O₃(0001)", "species": "SiCl4 (silicon tetrachloride), after a reaction on the surface. It is split into Cl3Si (bonded to the surface's Al and O) and Cl (bonded to the surface's Al). Within the adsorbate 1 Si–Cl bond opened. Within the slab 1 Al–O bond opened and 3 Al–O bonds formed.", "structure_from": "r²SCAN+rVV10 in our DFT code relaxed it, after a search with a learned potential. That search was for the whole adsorbate and met this product on the way, so other products may lie lower, and the barrier to it wasn't calculated. In that functional it lies at -2.23 eV from the clean slab and the free adsorbate.", "series": ["Core levels of the products of the adsorption of the chlorosilanes on bare α-Al₂O₃(0001), changing the number of Cl", "Core levels of the products of the adsorption of the methylchlorosilanes on bare α-Al₂O₃(0001), changing the number of Cl", "Core levels of the products of the adsorption of the compounds SiX4 on bare α-Al₂O₃(0001), changing the ligands", "Core levels of the products of the adsorption of the compounds MCl4 on bare α-Al₂O₃(0001), changing the central atom M", "Core levels of the products of the adsorption of SiCl4 on bare oxides, changing the oxide", "Core levels of the products of the adsorption of SiCl4 on bare Al₂O₃, changing its form and face", "Core levels of the products of the adsorption of SiCl4 on α-Al₂O₃(0001), changing how the surface is ended"], "slab": "The slab was cut from the bulk crystal, with 4 Al–O₃–Al layers, of which the lowest is held. Its back is bare and relaxed. Here its cell has 56 Al, 84 O, Si and 4 Cl in all, on 1.37 nm², which makes 0.73 of the added species per nm².", "definition": "A binding energy is the energy that takes one electron out of that atom's core shell, with the other electrons relaxed and the nuclei held, as in the main line of an X-ray photoelectron spectrum (XPS). It counts from the clean face's vacuum level, with the substrate's own lines held where they are on the clean face, as spectra are aligned in practice. A measured spectrum counts from the sample's Fermi level, and so lies several eV lower, so it's the distances between the lines here, the substrate's included, that compare with one. A shift is this line less the other, so that a positive one is a higher binding energy. Its initial-state part is the change in the depth of the shell's Kohn–Sham level without a hole, and its final-state part is the rest, which is negative where the hole is better screened. Satellites, multiplets and vibrations are left out.", "method": "Plane-wave PAW DFT in VASP 6.6.1, in r²SCAN, HSE06 and PBEsol, all on that one structure, with a cutoff of 450 eV, real-space projectors, Gaussian smearing of 0.05 eV, the Γ point, and the Coulomb kernel cut off across the vacuum. The PAW files are Al_GW, O, Si_GW and Cl_GW. Each energy is the difference of two self-consistent total energies, with and without the hole (ΔSCF). The hole is spherical and has no spin, and the rest of the core is frozen. The runs have no spin. The electron leaves the slab. Our own classical correction turns the thin slab, with a hole in every cell, into a thick solid with one hole. It treats the hole as a charge in a layered dielectric (after Komsa and Pasquarello, Phys. Rev. Lett. 110, 095505, 2013), whose permittivity is the slab's own answer to a field in r²SCAN. With a hole the bands' fillings are held, with few or no empty bands, so VASP's warnings of too few bands and of their order are expected. The energy is minimised until a step gains under 3 meV, or for at most 16 steps (twice, if those still gain over 30), in PBEsol from the ground state's orbitals, and then in each other functional from the last one's. That aims at the state which grows out of the ground state, though where the hole pulls an empty level down, electrons can drift into it. Charges are Bader's, from critic2, and count the hole's own. They're only a rough guide to a shift, since a hole makes its atom's basin swell, and the border between two atoms of one element moves easily. So a species' gain of Bader electrons overstates what the hole draws from the slab, most of all where its atom is bonded to the surface. A bond here is a distance within about 0.4 Å of the sum of two covalent radii.", "scale": "The calculation gives only differences, so each functional is made to match one measured line of each element, which no shift depends on: Si 2p3/2 at 107.1 eV in SiH4 gas (our estimate from the 107.3 eV that Ozaki et al., 2016 give for Si 2p, which we take for the doublet's centre); Cl 2p3/2 at 207.39 eV in HCl gas (as given by Beach, 1985); O 1s at 539.9 eV in H2O gas (as given by Ozaki et al., 2016); Al 2p3/2 at 72.7 eV from the Fermi level in aluminium (as given by Preobrajenski et al., 2021), with HSE06 made to match r²SCAN on AlCl3 gas instead. ", "known_errors": "Our lab check was on OH, water and small molecules on oxides, half of them on TiO₂. r²SCAN missed 14 measured shifts between two lines of one element in one sample by 0.30 eV on average, or 11% of their mean size (HSE06 by 0.31 eV and PBEsol by 0.29 eV), and by 1.1 at most, and had the right sign in 14 of the 14 of 0.2 eV or more. It missed 4 distances between lines of unlike elements by 0.34 eV on average, or 0.16% (HSE06 by 0.26 eV and PBEsol by 0.53 eV), and by 0.5 at most. That met our own marks. It had no case like this one, with such a species on this sort of substrate, so these values' errors may be larger. The scale of Al is set in a metallic crystal, and carries over to other materials less well. On such scales r²SCAN's binding energies of gases were off from measurements by -0.1 to +0.1 eV for Sn, -1.2 to -0.3 eV for Ti, -1.1 to -0.3 eV for Cr, +0.3 to +0.4 eV for Fe and +0.2 to +0.9 eV for Co (at most 0.3%), and no other element was tested. A distance between such a line and another element's has that error too, and shifts between like compounds should be surer. On the molecules by which we chose the PAW files, r²SCAN's shifts differed on average from those of all-electron PySCF, whose whole core relaxes, by 0.18 eV for Si (7%; 6 molecules; 0.11 eV in the final-state part alone), 0.09 eV for Cl (3%; 7 molecules; 0.03 eV in the final-state part alone), 0.03 eV for O (2%; 8 molecules; 0.05 eV in the final-state part alone) and 0.15 eV for Al (6%; 6 molecules; 0.09 eV in the final-state part alone). In tests on a few insulators and semiconductors, a line moved by 0.03 eV on average and 0.16 at most with the holes twice as far apart, at the same coverage (21 holes, in PBEsol); by 0.03 eV on average and 0.10 at most with a thicker slab (9 holes, in PBEsol); by 0.01 eV on average and 0.08 at most with a finer k-mesh (15 holes, in PBEsol); by 0.03 eV on average and 0.13 at most with a cutoff of 600 eV and exact projectors (9 holes, in r²SCAN). Between our thin slabs of one compound, the distance of the substrate's own lines from each other varies by up to about 0.4 eV (0.7 in SrTiO₃). No shift of a surface species from a free molecule was checked against measurements, and such a one also has the error of the face's vacuum level. The lines are for this coverage, and include the field of the species in the other cells. In three PBEsol tests outside metals, a quarter of the coverage moved a line by 0.14 to 0.37 eV, or 14 to 27% of the species' change to the vacuum level. A line also depends on its structure: bonds 0.02 Å shorter moved one molecule's Hf 4f by 0.22 eV.", "substrate": {"about": "Its own lines are of a hole on one atom near the clean slab's middle, which is only 3 Å under its outermost atoms, moved by their initial-state shifts to the mean of that element's atoms there.", "binding_energy_eV": {"Al 2p3/2": {"r²SCAN": 78.69, "HSE06": 78.57, "PBEsol": 78.47}, "O 1s": {"r²SCAN": 535.34, "HSE06": 535.24, "PBEsol": 535.46}}, "electronic_permittivity_in_the_slab's_middle_in_r²SCAN": 3.2, "change_of_the_vacuum_level_from_the_clean_face's_in_r²SCAN_eV": 0.77}, "lines": [{"line": "Si 2p3/2", "atom": "Si1", "which_is": "Si in Cl3Si, bonded to 3 Cl, and to O of the surface", "atoms_like_it_with_itself": 1, "bond_lengths_ang": {"Cl": [1.99, 2.02, 2.14], "surface O": [1.63]}, "height_over_the_clean_face's_outermost_heavy_atom_ang": 1.8, "binding_energy_eV": {"r²SCAN": 108.91, "HSE06": 108.97, "PBEsol": 108.69}, "shifts": [{"from": "free SiCl4's Si bonded to 4 Cl", "eV": {"r²SCAN": -1.29, "HSE06": -1.31, "PBEsol": -1.3}, "initial-state_part_in_r²SCAN_eV": -0.43, "final-state_part_in_r²SCAN_eV": -0.86}], "in_r²SCAN": {"bader_charge_without_and_with_the_hole_e": [2.98, 2.59], "species'_gain_of_bader_electrons_with_the_hole": 0.29, "correction_for_the_hole's_images_already_included_eV": 2.47}}, {"line": "Cl 2p3/2", "atom": "Cl2", "which_is": "Cl in Cl3Si, bonded to Si, and to Al of the surface", "atoms_like_it_with_itself": 1, "bond_lengths_ang": {"Si": [2.14], "surface Al": [2.41]}, "height_over_the_clean_face's_outermost_heavy_atom_ang": 2.4, "binding_energy_eV": {"r²SCAN": 205.86, "HSE06": 205.85, "PBEsol": 205.82}, "shifts": [{"from": "free SiCl4's Cl bonded to Si", "eV": {"r²SCAN": -0.85, "HSE06": -0.87, "PBEsol": -0.88}, "initial-state_part_in_r²SCAN_eV": 0.25, "final-state_part_in_r²SCAN_eV": -1.1}], "in_r²SCAN": {"bader_charge_without_and_with_the_hole_e": [-0.76, -0.02], "species'_gain_of_bader_electrons_with_the_hole": 0.15, "correction_for_the_hole's_images_already_included_eV": 2.47}}, {"line": "Cl 2p3/2", "atom": "Cl3", "which_is": "Cl, bonded to Al of the surface", "atoms_like_it_with_itself": 1, "bond_lengths_ang": {"surface Al": [2.14]}, "height_over_the_clean_face's_outermost_heavy_atom_ang": 2.6, "binding_energy_eV": {"r²SCAN": 202.86, "HSE06": 202.82, "PBEsol": 202.94}, "shifts": [{"from": "free SiCl4's Cl bonded to Si", "eV": {"r²SCAN": -3.86, "HSE06": -3.9, "PBEsol": -3.76}, "initial-state_part_in_r²SCAN_eV": -3.1, "final-state_part_in_r²SCAN_eV": -0.76}], "in_r²SCAN": {"bader_charge_without_and_with_the_hole_e": [-0.84, 0.03], "species'_gain_of_bader_electrons_with_the_hole": 0.13, "correction_for_the_hole's_images_already_included_eV": 2.52}}, {"line": "Cl 2p3/2", "atom": "Cl4", "which_is": "Cl in Cl3Si, bonded to Si", "atoms_like_it_with_itself": 2, "bond_lengths_ang": {"Si": [1.99]}, "height_over_the_clean_face's_outermost_heavy_atom_ang": 2.7, "binding_energy_eV": {"r²SCAN": 205.11, "HSE06": 205.09, "PBEsol": 205.12}, "shifts": [{"from": "free SiCl4's Cl bonded to Si", "eV": {"r²SCAN": -1.6, "HSE06": -1.63, "PBEsol": -1.58}, "initial-state_part_in_r²SCAN_eV": -0.71, "final-state_part_in_r²SCAN_eV": -0.89}], "in_r²SCAN": {"bader_charge_without_and_with_the_hole_e": [-0.7, 0.05], "species'_gain_of_bader_electrons_with_the_hole": 0.13, "range_of_the_like_atoms'_initial-state_shifts_from_this_one_eV": [0.0, 0.13], "correction_for_the_hole's_images_already_included_eV": 2.53}}, {"line": "O 1s", "atom": "O5", "which_is": "surface O bonded to 2 Al, and to Si of the species", "atoms_like_it_with_itself": 1, "bond_lengths_ang": {"Al": [1.89, 1.98], "species Si": [1.63]}, "height_over_the_clean_face's_outermost_heavy_atom_ang": 0.2, "binding_energy_eV": {"r²SCAN": 537.49, "HSE06": 537.41, "PBEsol": 537.51}, "shifts": [{"from": "the substrate's own line", "eV": {"r²SCAN": 2.16, "HSE06": 2.17, "PBEsol": 2.05}, "initial-state_part_in_r²SCAN_eV": 2.01, "final-state_part_in_r²SCAN_eV": 0.15}], "in_r²SCAN": {"bader_charge_without_and_with_the_hole_e": [-1.66, -0.96], "correction_for_the_hole's_images_already_included_eV": 2.3}}, {"line": "Al 2p3/2", "atom": "Al6", "which_is": "surface Al bonded to 3 O, and to Cl of the species", "atoms_like_it_with_itself": 1, "bond_lengths_ang": {"O": [1.75, 1.76, 1.78], "species Cl": [2.14]}, "height_over_the_clean_face's_outermost_heavy_atom_ang": 0.5, "binding_energy_eV": {"r²SCAN": 77.85, "HSE06": 77.77, "PBEsol": 77.75}, "shifts": [{"from": "the substrate's own line", "eV": {"r²SCAN": -0.85, "HSE06": -0.81, "PBEsol": -0.72}, "initial-state_part_in_r²SCAN_eV": -1.15, "final-state_part_in_r²SCAN_eV": 0.3}], "in_r²SCAN": {"bader_charge_without_and_with_the_hole_e": [2.47, 2.89], "correction_for_the_hole's_images_already_included_eV": 2.3}}, {"line": "Al 2p3/2", "atom": "Al7", "which_is": "surface Al bonded to 3 O, and to Cl of the species", "atoms_like_it_with_itself": 1, "bond_lengths_ang": {"O": [1.7, 1.71, 1.72], "species Cl": [2.41]}, "height_over_the_clean_face's_outermost_heavy_atom_ang": 0.3, "binding_energy_eV": {"r²SCAN": 78.93, "HSE06": 78.87, "PBEsol": 78.78}, "shifts": [{"from": "the substrate's own line", "eV": {"r²SCAN": 0.23, "HSE06": 0.3, "PBEsol": 0.3}, "initial-state_part_in_r²SCAN_eV": -0.08, "final-state_part_in_r²SCAN_eV": 0.31}], "in_r²SCAN": {"bader_charge_without_and_with_the_hole_e": [2.46, 2.88], "correction_for_the_hole's_images_already_included_eV": 2.25}}, {"line": "O 1s", "atom": "O8", "which_is": "surface O bonded to 5 Al", "atoms_like_it_with_itself": 3, "bond_lengths_ang": {"Al": [1.87, 1.88, 2.02, 2.08, 2.26]}, "height_over_the_clean_face's_outermost_heavy_atom_ang": -2.1, "binding_energy_eV": {"r²SCAN": 535.94, "HSE06": 535.84, "PBEsol": 536.04}, "shifts": [{"from": "the substrate's own line", "eV": {"r²SCAN": 0.6, "HSE06": 0.6, "PBEsol": 0.58}, "initial-state_part_in_r²SCAN_eV": 0.66, "final-state_part_in_r²SCAN_eV": -0.06}], "in_r²SCAN": {"bader_charge_without_and_with_the_hole_e": [-1.7, -0.99], "range_of_the_like_atoms'_initial-state_shifts_from_this_one_eV": [-0.25, 0.08], "correction_for_the_hole's_images_already_included_eV": 2.11}}, {"line": "Al 2p3/2", "atom": "Al9", "which_is": "surface Al bonded to 6 O", "atoms_like_it_with_itself": 1, "bond_lengths_ang": {"O": [1.73, 1.73, 1.89, 2.08, 2.08, 2.1]}, "height_over_the_clean_face's_outermost_heavy_atom_ang": -0.7, "binding_energy_eV": {"r²SCAN": 78.86, "HSE06": 78.76, "PBEsol": 78.65}, "shifts": [{"from": "the substrate's own line", "eV": {"r²SCAN": 0.17, "HSE06": 0.19, "PBEsol": 0.18}, "initial-state_part_in_r²SCAN_eV": 0.07, "final-state_part_in_r²SCAN_eV": 0.1}], "in_r²SCAN": {"bader_charge_without_and_with_the_hole_e": [2.49, 2.93], "correction_for_the_hole's_images_already_included_eV": 2.17}}], "agreement_of_the_functionals": {"shifts_whose_sign_they_agree_on": 9, "shifts_whose_sign_they_disagree_on": 0, "their_mean_span": "0.07 eV, or 5% of the shifts' mean size"}, "clean_face's_top_atoms'_binding_energies_in_r²SCAN_eV": ["Al bonded to 3 O, 0.0 Å deep: 79.04", "O bonded to 3 Al, 0.1 Å deep: 535.48", "Al bonded to 6 O, 1.0 Å deep: 78.19", "Al bonded to 6 O, 1.3 Å deep: 78.65"], "structure": {"about": "In Å, with z along the outward normal. The atoms with lines are numbered, and the rest of the species and the slab's nearest atoms follow.", "cell_ang": [[12.576, 0.0, 0.0], [-6.288, 10.891, 0.0], [0.0, 0.0, 20.0]], "atoms": ["Si1 0.00 0.00 0.00", "Cl2 1.80 -0.98 0.62", "Cl3 -0.70 -4.33 0.80", "Cl4 -1.50 -0.95 0.89", "O5 -0.12 0.02 -1.63", "Al6 -0.75 -4.23 -1.33", "Al7 2.80 -1.12 -1.56", "O8 -1.38 -1.03 -3.94", "Al9 -1.72 0.47 -2.54", "Cl 0.20 1.81 0.88", "O 4.36 -1.70 -1.94", "O 1.53 -2.15 -2.06", "O 2.55 0.53 -1.97", "O -1.94 2.09 -1.97", "O -2.95 -0.62 -1.99", "O 0.75 -4.79 -2.03", "O -2.02 -5.24 -2.02", "O -0.98 -2.61 -2.00", "Al 0.17 -1.80 -3.21", "Al -1.66 0.43 -5.09", "Al 1.09 1.00 -2.85", "Al -2.54 -2.18 -2.75", "O -0.46 1.35 -3.94", "O -3.09 1.01 -4.04", "Al -2.63 -2.22 -5.41", "O 0.68 2.52 -2.00", "O -3.95 -1.69 -4.12", "O -2.28 -3.56 -4.13", "O 1.28 -0.48 -4.09", "Al -3.48 2.55 -2.77", "O -2.76 -0.56 -6.28", "O -0.26 -0.04 -6.29", "Al -4.38 -0.12 -3.06", "Al -0.79 3.08 -3.04"]}, "run_times": ["the ground state of a slab in VASP, in PBEsol and then r²SCAN and then HSE06, with its answer to a field (145 atoms): 1,492 s on 16 vCPUs (AMD EPYC).", "a core hole of a slab in VASP, in PBEsol and then r²SCAN and then HSE06, 9 runs (145 atoms): 665 to 1,204 s each on 16 vCPUs (AMD EPYC, Intel Xeon)."]}